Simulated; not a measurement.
{"formula": "LiCoO2", "space_group": "R-3m", "property": "relaxed structure and ground state", "method": {"name": "MS2", "program": "VASP 6.6.1", "in_general": "The crystal is relaxed with density functional theory in VASP, a plane-wave PAW code, using MS2, a meta-GGA functional, with spin. DFT starts from a learned potential's guess (PET-MAD or PET-OMat) where that lies near the starting structure, and from the starting structure too where the guess goes far. A few collinear magnetic orders are tried wherever a moment survives, and the relaxation keeps the starting symmetry unless such an order lowers it. All this is at 0 K, for perfectly ordered crystals, without zero-point energy, spin–orbit coupling, a Hubbard U or long-range dispersion forces. VASP gives the energies, forces and stresses, and our own optimiser moves the atoms and the cell, with the stress corrected for the finite cutoff. In our tests, runs on one structure settled in states up to 0.17 eV per atom apart, and volumes were up to 8% too small."}, "values": {"volume_Å3_per_atom": 7.94, "density_g_per_cm3": 5.12, "formation_energy_eV_per_atom": -1.829, "band_gap_eV": 2.46, "least_direct_gap_eV": 2.51, "magnetic_order": "none"}, "structure": {"cell": {"a": 2.806, "c": 13.969}, "sites": [["Li", "3a", 0, 0, 0], ["Co", "3b", 0, 0, 0.5], ["O", "6c", 0, 0, 0.2401]], "relaxed_in": "MS2", "starting_structure": "a measured one from the Crystallography Open Database", "before_relaxation": {"space_group": "R-3m", "cell": {"a": 2.815, "c": 14.052}, "sites": [["Li", "3a", 0, 0, 0], ["Co", "3b", 0, 0, 0.5], ["O", "6c", 0, 0, 0.2397]]}}, "measured": ["Measured at 298 K: a = 2.815 Å and c = 14.052 Å (Lin et al., Crystal Growth & Design, 2012; COD 4505482). The relaxed volume is 1.2% smaller. In the measured cell, the relaxed fractional coordinates put every atom within 0.01 Å of its measured place."], "notes_on_the_results": {"notes": ["Relaxed LiCoO₂: space group R-3m, 4 atoms in the primitive cell, 7.94 Å³ per atom, 5.12 g/cm³", "Neighbours: Li has 6 O at 2.08 Å [LiO₆ octahedron, angles 85 to 95°]. Co has 6 O at 1.92 Å [CoO₆ octahedron, angles 86 to 94°]. O has 3 Co at 1.92 Å and 3 Li at 2.08 Å. The shortest Li–Li distance is 2.81 Å, Co–Co 2.81 Å and Li–Co 2.84 Å.", "Formation energy: −1.829 eV per atom, from bcc Li (space group Im-3m), ferromagnetic fcc Co (space group Fm-3m, not its usual form) and O₂ molecules.", "Magnetism: no moments. No lower state came from starting with parallel or opposed spins.", "Band gap (MS2): 2.46 eV, indirect, from a point near k = (0.18, 0.01, 1.33) to a point near k = (0.26, 0, 1.13). At their nearest, the two edges' k-points lie 0.22 Å⁻¹ apart. The least direct gap is 2.51 eV, at a point near k = (0.24, 0, 1.16). Here k is in the reciprocal axes of the conventional cell."]}, "run_times": {"this_calculation": ["VASP, MS2 single point, 6 runs: from 22 s (4 atoms, 196 k-points, light settings) to 71 min (8 atoms, 196 k-points, spin-polarised, light settings) on 4 vCPUs, summing to 2.0 h.", "The learned potential PET-OMat, finite-difference Hessian to precondition DFT's relaxation, 2 runs (4 atoms): 8 s each on 4 vCPUs.", "VASP, MS2 relaxation, 2 runs (4 atoms, 3 steps): 89 s (196 k-points) and 2.9 min (784 k-points) on 4 vCPUs (Intel Xeon).", "VASP, MS2 single point, with its SCF unconverged, 2 runs (8 atoms, 196 k-points, spin-polarised, light settings): 99 min to 2.0 h each on 4 vCPUs.", "VASP, check of an input that wasn't run, unfinished: 2 s on 4 vCPUs (Intel Xeon).", "VASP, MS2 single point with band energies (4 atoms, 256 k-points, bands at 207 k-points): 1.9 min on 4 vCPUs (Intel Xeon).", "Together these used 23 vCPU-hours."]}}